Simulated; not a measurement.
{"formula": "LiNbO3", "space_group": "R3c", "property": "the electronic permittivity and Born charges in a chosen functional, on the same structure", "method": {"name": "the electrons' response, starting from the crystal as relaxed in r²SCAN", "program": "our DFT code", "settings": {"functional": "hse06"}, "run_in": "HSE06", "as_run": ["Our DFT code calculated the response to a field by perturbation theory in HSE06, on the structure from r²SCAN."], "by_quantity": ["birefringence: HSE06, on the structure from r²SCAN, of the electrons alone, at long wavelengths; in size", "electronic permittivity: HSE06, on the structure from r²SCAN", "refractive index: HSE06, on the structure from r²SCAN, of the electrons alone, at long wavelengths"], "in_general": "Perturbation theory in the chosen functional, with no U, gives the electrons' response to a uniform field, with local fields and exchange and correlation. The structure and magnetic order stay the ground state's, so a difference between functionals is the electrons' alone. Against about 20 crystals' measurements, the mean permittivity in PBEsol was typically 10% high, in r²SCAN 4% high and in HSE06 2% off, more at narrow gaps. Our DFT code, or in a repeat VASP, gives the permittivity and the Born charges, and our own scripts impose the crystal's symmetry and the charges' sum rule, and take square roots for the indices."}, "notes": ["Our DFT code calculated the response to a field by perturbation theory in HSE06, on the structure from r²SCAN."], "values": {"electronic_permittivity_in_HSE06": 4.57, "refractive_index_in_HSE06": 2.139, "birefringence_in_HSE06": 0.062}, "structure": {"cell": {"a": 5.138, "c": 13.885}, "sites": [["Li", "6a", 0, 0, 0], ["Nb", "6a", 0, 0, 0.218], ["O", "18b", 0.0448, 0.3436, 0.281]], "relaxed_in": "r²SCAN", "starting_structure": "a measured one from the Crystallography Open Database"}, "notes_on_the_results": {"notes": ["Electronic permittivity ε∞, with the ions held: 4.66 in the plane of a and b and 4.40 along c, with a mean of 4.57. Well below the gap and above the vibrations, the mean gives a refractive index of 2.139, and the birefringence is 0.062, with the lower index for a field along c.", "Born charges in e, as means over directions: Li +1.15, Nb +6.89, O −2.68 (principal values −5.09, −1.56 and −1.38)."]}, "run_times": {"this_calculation": ["Our DFT code, HSE06 single point (10 atoms, 3×3×3 k-mesh): 10 s on 16 vCPUs (AMD EPYC).", "Our DFT code, HSE06 DFPT permittivity and Born charges with their ground state (10 atoms, 3×3×3 k-mesh, 4×4×4 k-mesh for the field's response in a reduced basis, 3×3×3 k-mesh for the exact exchange in that response): 4.4 min on 16 vCPUs (Intel Xeon).", "Together these used 74 vCPU-minutes."]}}